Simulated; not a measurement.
{"formula": "SnO2", "space_group": "P4_2/mnm", "property": "a dopant's or impurity's charge states, levels and formation energy", "of": {"defect": "P on Sn's site"}, "series": ["Guests on Sn's site in SnO2 (P4_2/mnm)", "P on Sn's site in different crystals"], "results": {"r²SCAN": {"method": {"name": "r²SCAN supercell at one k-point, searched from several starting structures in PBEsol, corrected for its size, and set against HSE06's band edges, with the energies of the states that are stable or nearly so from a larger supercell of 144 atoms", "program": "VASP 6.6.1 for the supercells and the alignment of the band edges, and our DFT code for the host's permittivities, gap in HSE06 and competing phases, with our own scripts for the search, the relaxations and the size correction", "known_error": "As it's run here, 16 levels of single donors were 0.12 eV from measured ones on average, or 39% of their mean depth. It gave no value for 4 more, which may be the harder ones. The tests of the method as it's run here weren't blind: the calculation, and our rules for which values count, were refined after results on those cases had been seen, though nothing was fitted to them. With earlier builds and no larger supercell, a blind test missed our pass mark on 20 donors, whose depths were 0.15 eV from measured ones on average (75% of the mean depth). Formation energies were checked only for 8 interstitial 3d metals in Si, and were 0.43 eV (16%) from measured ones on average, and mostly too low.", "formation_energies": "They are VASP's, all raised by 0.12 eV, which is our DFT code's difference from it on single points at a charge of +1, each with its own elements. That is because VASP's PAW files here are lighter."}, "values": {"host_band_gap_in_HSE06_eV": 2.85, "stable_charges": [1, 0], "further_charges_may_be_stable": true, "transition_levels": [{"charges": "+1/0", "rests_on": "a hydrogen-like model with r²SCAN's band mass", "above_valence_band_eV": 2.83, "below_conduction_band_eV": 0.02, "kind": "shallow donor"}], "formation_energy_with_fermi_level_at_valence_band_top_eV": {"+1": 0.4, "0": 3.23}, "formation_energy_with_fermi_level_in_mid_gap_eV": 1.83, "growth_for_these_energies": {"favours_the_defect": "most", "chemical_potentials_from_elements_at_0_K_eV": {"P": -1.86, "Sn": -0.3}, "in_equilibrium_with": ["solid SnPO₄ (structure by analogy)"]}}, "bader_charges": {"method": "Bader's partition of r²SCAN's density in our DFT code, on VASP's structures and spins, in units of e. They are usually much smaller than formal charges.", "by_the_cell's_charge": {"+1": {"guest": 3.58, "atom_that_it_replaces": 2.63, "nearest_neighbours": [{"element": "O", "count": 6, "mean_charge": -1.37, "in_the_perfect_crystal": -1.31}]}}}, "second_code": {"method": "Our DFT code repeated the stable states in r²SCAN as single points on VASP's structures and spins, with its own PAW files and its own energies of the elements. It then searched each for a lower electronic state, with the spin free and the atoms held. The structures, the band edges, any change in a larger supercell and any hydrogen-like estimate are taken from the first calculation, so those aren't checked.", "formation_energy_from_the_elements_in_mid_gap": {"VASP_eV": 0.16, "dft_eV": 0.27, "difference_as_percent": 73.2}, "search_by_charge": {"+1": "It found no state more than 0.05 eV lower."}}}, "HSE06": {"method": {"name": "HSE06 supercell at one k-point, with the atoms relaxed from where r²SCAN left them after a search in PBEsol, and corrected for its size, with r²SCAN's changes of energy in a larger supercell of 144 atoms", "program": "Our DFT code, after the semilocal runs in VASP 6.6.1, with our own scripts for the search, the relaxations and the size correction", "known_error": "As it's run here, 19 levels of single donors were 0.10 eV from measured ones on average, or 32% of their mean depth. It gave no value for 1 more, which may be the harder ones. The tests of the method as it's run here weren't blind: the calculation, and our rules for which values count, were refined after results on those cases had been seen, though nothing was fitted to them. With an earlier build of VASP, no larger supercell and the atoms held, a blind test missed our pass mark on 20 donors, whose depths were 0.13 eV from measured ones on average (59% of the mean depth)."}, "values": {"host_band_gap_eV": 2.86, "stable_charges": [1, 0], "further_charges_may_be_stable": true, "transition_levels": [{"charges": "+1/0", "rests_on": "a hydrogen-like model with r²SCAN's band mass", "above_valence_band_eV": 2.84, "below_conduction_band_eV": 0.03, "kind": "shallow donor"}]}}, "DD-RSH-CAM": {"method": {"name": "DD-RSH-CAM supercell at one k-point, with the atoms relaxed from where r²SCAN left them after a search in PBEsol, and corrected for its size, with r²SCAN's changes of energy in a larger supercell of 144 atoms", "program": "Our DFT code, after the semilocal runs in VASP 6.6.1, with our own scripts for the search, the relaxations and the size correction", "known_error": "As it's run here, 20 levels of single donors were 0.15 eV from measured ones on average, or 50% of their mean depth, and mostly too deep. The tests of the method as it's run here weren't blind: the calculation, and our rules for which values count, were refined after results on those cases had been seen, though nothing was fitted to them. With an earlier build of VASP, no larger supercell and the atoms held, a blind test missed our pass mark on 17 donors, whose depths were 0.19 eV from measured ones on average (79% of the mean depth)."}, "values": {"host_band_gap_eV": 4.14, "stable_charges": [1, 0], "further_charges_may_be_stable": true, "transition_levels": [{"charges": "+1/0", "rests_on": "a hydrogen-like model with r²SCAN's band mass", "above_valence_band_eV": 4.12, "below_conduction_band_eV": 0.03, "kind": "shallow donor"}]}}}, "agreement": "The functionals r²SCAN, HSE06 and DD-RSH-CAM agree that this defect can turn positive (a donor level), and that it is stable at a charge of +1 and 0. A level counts here however deep it is, and needn't dope the crystal. Further charges may be stable in each. The one level that can be compared is (+1/0): r²SCAN, HSE06 and DD-RSH-CAM make it shallow by the same hydrogen-like model, and differ by 1% of the gap. These results aren't independent: the hybrids start from r²SCAN's structures and spins, or from each other's, and try no other charge, and r²SCAN takes HSE06's band edges.", "formation_energy_from_the_elements_in_mid_gap": {"about": "The guest comes from its element at 0 K, and any atom that it replaces returns to its own, so no compound limits their chemical potentials. The Fermi level is in the middle of HSE06's gap, and each method has its own lowest charge there. The elements have r²SCAN's structures and magnetic orders in each method, but for weak moments and moves worth under 0.05 eV, and any change that r²SCAN found in a larger supercell is added in each. Unless it's noted otherwise, the r²SCAN and rev-vdW-DF2 values are VASP's, shifted by our DFT code's difference from it on single points in r²SCAN. The HSE06 value comes from the same code and supercells as its levels, with no dispersion forces. The rev-vdW-DF2 value comes from single points in VASP on r²SCAN's structures and spins, at each charge within 0.5 eV of the lowest in r²SCAN. HSE06's and rev-vdW-DF2's formation energies haven't been checked against measurements.", "r²SCAN": {"program": "VASP, shifted towards our DFT code", "charge": 1, "energy_eV": 0.27}, "HSE06": {"program": "our DFT code", "charge": 1, "energy_eV": 0.12, "by_charge_with_fermi_level_at_valence_band_top_eV": {"+1": -1.31}}, "rev-vdW-DF2": {"program": "VASP, shifted towards our DFT code", "charge": 1, "energy_eV": -0.36}, "agreement": {"on_the_sign": "they disagree", "spread_eV": 0.63, "spread_as_percent_of_the_mean_size": 252}}, "explaining_quantities": {"about": "These are for the first supercell, and the charges that came out stable, except those whose energy is only an estimate. Each functional relaxes from the last one's structure, and stops once it's predicted to gain under 8 meV more (16 in r²SCAN, after its first step), so distances may be a few hundredths of an Å off its own minimum, or still the last one's. One k-point can split bonds that should be equal, by as much as 6% for a soft centre in a narrow gap, and so a splitting of that size doesn't show a real distortion. A guest's move off its site may be false too. Orbitals are Kohn–Sham ones at the supercell's one k-point, which misses the band edges, and count from that functional's own valence-band top with no correction for the cell's charge, so they aren't transition levels. The nearest atoms needn't all be bonded.", "host_band_edges_on_r²SCAN's_structure_with_the_mean_potentials_aligned": {"r²SCAN": {"valence_band_top_eV": 0.0, "conduction_band_bottom_eV": 1.8}, "HSE06": {"valence_band_top_eV": -0.92, "conduction_band_bottom_eV": 1.93}}, "host_static_permittivity_in_r²SCAN_principal_values": [9.6, 12.0, 12.0], "r²SCAN": {"moments_and_shares": "within VASP's atomic spheres", "nearest_atoms_of_the_replaced_atom_Å": {"O": [2.06, 2.06, 2.07, 2.07, 2.07, 2.07]}, "by_charge": {"+1": {"no_atom_moved_in_this_functional": true, "nearest_atoms_Å": {"O": [1.77, 1.77, 1.77, 1.77, 1.81, 1.81]}, "guest_off_its_site_Å": 0.0, "largest_move_of_a_host_atom_Å": 0.3, "the_cell's_moment_μB": 0, "highest_filled_orbital": {"eV": -0.04, "percent_on_the_guest": 0}, "lowest_empty_orbital": {"eV": 2.53, "percent_on_the_guest": 2}}}}, "HSE06": {"moments_and_shares": "Hirshfeld's and Voronoi's, in our DFT code", "nearest_atoms_of_the_replaced_atom_Å": {"O": [2.06, 2.06, 2.06, 2.06, 2.06, 2.06]}, "by_charge": {"+1": {"nearest_atoms_Å": {"O": [1.77, 1.77, 1.77, 1.77, 1.81, 1.81]}, "guest_off_its_site_Å": 0.0, "largest_move_of_a_host_atom_Å": 0.31, "the_cell's_moment_μB": 0, "highest_filled_orbital": {"eV": 0.03, "percent_on_the_guest": 0}, "lowest_empty_orbital": {"eV": 3.65, "percent_on_the_guest": 2}}}}, "DD-RSH-CAM": {"moments_and_shares": "Hirshfeld's and Voronoi's, in our DFT code", "nearest_atoms_of_the_replaced_atom_Å": {"O": [2.06, 2.06, 2.06, 2.06, 2.07, 2.07]}, "by_charge": {"+1": {"nearest_atoms_Å": {"O": [1.76, 1.76, 1.76, 1.76, 1.8, 1.81]}, "guest_off_its_site_Å": 0.0, "largest_move_of_a_host_atom_Å": 0.31, "the_cell's_moment_μB": 0, "highest_filled_orbital": {"eV": 0.06, "percent_on_the_guest": 0}, "lowest_empty_orbital": {"eV": 5.0, "percent_on_the_guest": 2}}}}}, "structure": {"host": {"relaxed_in": "r²SCAN", "relaxed_by": "our DFT code", "cell": {"a": 4.759, "c": 3.201}, "sites": [["Sn", "2a", 0, 0, 0], ["O", "4f", 0.3059, 0.3059, 0]], "starting_structure": "a measured one from the Crystallography Open Database"}, "defect_in_r²SCAN": {"supercell_vectors_Å": [[9.519, 0.0, 0.0], [0.0, 9.519, 0.0], [0.0, 0.0, 9.603]], "the_16_nearest_atoms_from_the_guest_by_charge_Å": {"+1": [["O", 0.83, -0.83, 1.33], ["O", -0.83, 0.83, -1.33], ["O", 0.83, -0.83, -1.33], ["O", -0.84, 0.83, 1.33], ["O", 1.28, 1.28, 0.0], ["O", -1.28, -1.28, 0.0], ["Sn", 0.0, 0.0, 3.14], ["Sn", 0.0, 0.0, -3.15], ["O", -1.48, 3.33, 0.0], ["O", 1.47, -3.34, 0.0], ["O", 3.33, -1.48, 0.0], ["O", -3.34, 1.48, 0.0], ["Sn", 2.33, 2.33, 1.59], ["Sn", 2.33, 2.33, -1.59], ["Sn", -2.33, -2.33, 1.59], ["Sn", -2.33, -2.33, -1.59]]}}}, "notes": {"on all the methods": ["Charges from +1 to −1 were calculated, in a supercell of 72 atoms whose images lie 9.5 Å apart. There, at one mean-value k-point, away from Γ, VASP relaxed 14 defect structures with PBEsol, and then, with r²SCAN, the best at each charge that the defect held. A relaxation stops, often at its first step in the second functional, once it is predicted to gain under 4 meV more in the first or 8 meV in the second (16 after its first step), and that gain is counted. One that runs out of steps may have up to 50 meV left. The size correction (after Kumagai and Oba) uses a static permittivity of 9.6 to 12.0 by axis. Of the structures in PBEsol, 4 began from random distortions, at a charge of +1. Where PBEsol left other forms near the best there, the lowest few were relaxed in r²SCAN too. That stage found no clearly lower state that is counted.", "At a charge of −1 the extra electrons spread widely from each of the search's usual starting structures that settled in PBEsol, whose conduction band lies too low. So four distorted starting structures were relaxed again at a k-point where that band lies 1.65 eV higher. None gave a settled structure with those electrons localised in the gap. A DX centre isn't ruled out.", "Only the nearest neighbours are listed, so longer bonds may be left out.", "Every value leaves out spin–orbit coupling, which in r²SCAN hardly changes the host's gap.", "The host was relaxed with its symmetry kept. On a coarser k-mesh that both codes took, VASP's gap with the supercell's PAW files differs from our DFT code's in HSE06 by −0.016 eV (−0.5%), and in DD-RSH-CAM by −0.038 eV (−0.9%).", "DD-RSH-CAM's share of exact exchange comes from the electronic permittivity in r²SCAN, and wasn't made self-consistent. Fitted to the screening in the random-phase approximation on r²SCAN's bands, its inverse range is 1.46 Å⁻¹.", "The search can still miss a lower structure. In 91 settled defects of a random sample, twelve further random starting structures at each charge that they held lowered the least energy at some Fermi level by over 0.1 eV in 11, in r²SCAN's first supercell. The median of those falls was 0.4 eV (17% of the gap), and the largest 1.9 eV. Counting unstable charges too, 27 of 424 states fell by over 0.1 eV. This record's values include no such further random structures.", "To scale any error here, 0.1 eV is 3.5% of this crystal's gap in HSE06. The tests and other runs of ours that the methods' notes cite mostly used earlier builds of the programs."], "on r²SCAN": ["Aligned by the mean electrostatic potential, HSE06's valence-band top lies 0.92 eV below r²SCAN's, and its conduction-band bottom 0.13 eV above r²SCAN's, whose gap is 1.80 eV with the supercell's settings. Unless it is said below, a deep level stays put while those edges move, so its depth changes by that edge's shift.", "With r²SCAN, VASP also relaxed the states that are stable or nearly so in a larger supercell, of 144 atoms whose images lie 13.5 Å apart, and corrected them likewise. That changed their energies by −0.05 eV at +1. The results include those changes, while the structures are the first cell's. Any other charge takes the change of the nearest one that was repeated. Counting from the valence-band top, the first cell alone gave (+1/0) shallow, about 0.025 eV from the conduction-band bottom by a hydrogen-like model.", "The level (+1/0) is shallow: no deeper state of its electron was found by a search that began in PBEsol, and a hydrogen-like model with a calculated band mass of 0.22 free-electron masses binds it by roughly 0.025 eV.", "At a charge of +1, it has 6 O at 1.77 to 1.81 Å, where Sn had 6 O at 2.06 Å.", "O₂ is taken as no richer than at 1000 K and 1 bar, and all else is at 0 K.", "HSE06 often makes so wide a gap too narrow, by a few tenths of an eV or, in the widest, by over 2 eV, so levels may lie further from one edge or both than is given, and one just inside the true gap may be missed. The edges' error also passes into the formation energies of charged states, and of those with a shallow or localised carrier.", "The chemical potentials rest on energies at 0 K in r²SCAN, by our DFT code, of the elements, the host and any competing phases, each relaxed within its symmetry and searched for lower magnetic states in small cells. Those phases were picked from lists of known and predicted crystals by earlier calculations and learned potentials' estimates, so one may have been missed. Unmeasured cells that seem to be only the host with a little of the guest weren't counted.", "The formation energy depends only on the difference between the two chemical potentials, and other pairs may give the same."], "on HSE06": ["Our DFT code then relaxed the perfect cell and two of the defect's structures in HSE06, on the same lattice. The perfect cell's atoms hardly moved. The valence-band top and the gap of 2.86 eV are HSE06's by our DFT code for the crystal's own cell, whose atoms were relaxed likewise, but on a k-mesh and with its symmetry kept. That widened the gap by 0.01 eV.", "At each structure's end our DFT code searched for a lower electronic state, with the net spin free. The atoms were held in that search, so it can miss a state that is lower only once they have moved. For the states that count it found none more than 0.03 eV lower.", "With r²SCAN, VASP also relaxed the states that are stable or nearly so in a larger supercell, of 144 atoms whose images lie 13.5 Å apart, and corrected them likewise. That changed their energies by −0.05 eV at +1. HSE06 wasn't run in that cell, and its energies at those charges are given the same changes. Any other charge takes the change of the nearest one that was repeated.", "As the Fermi level rises through the gap, the defect's charge goes from +1 to 0. (+1/0) is shallow: no deeper state of its electron was found, and a hydrogen-like model with a calculated band mass of 0.22 free-electron masses binds it by roughly 0.025 eV. No negative state was found to be stable in the gap.", "Counting from the valence-band top, the study from r²SCAN's energies, in HSE06's gap of 2.85 eV on r²SCAN's structure, has (+1/0) shallow, about 0.025 eV from the conduction-band bottom by a hydrogen-like model.", "At a charge of +1, it has 6 O at 1.77 to 1.81 Å, where Sn had 6 O at 2.06 Å.", "In HSE06 some of the charge is in a band at a charge of 0, so that state is left out.", "The defect's own relaxation in HSE06 gained 0.01 eV at +1.", "These further numbers aren't settled. A state at a charge of 0 isn't counted, since some of the charge is in a band. If it is counted, then by HSE06's own states, at +1 and 0, (+1/0) lies 0.53 eV inside the conduction band. The energy of so spread an electron depends on the cell. At its one k-point, the perfect crystal's lowest empty level lies 1.00 eV above the conduction-band bottom, and the electron gains up to 0.15 eV by exchange with itself.", "A shallow level's depth isn't the hybrid's own, since the model takes the mass and permittivity that the study in r²SCAN used. HSE06 often makes so wide a gap too narrow, by a few tenths of an eV or, in the widest, by over 2 eV, so levels may lie further from one edge or both than is given, and one just inside the true gap may be missed."], "on DD-RSH-CAM": ["Our DFT code then relaxed the perfect cell and two of the defect's structures in DD-RSH-CAM, on the same lattice. The perfect cell's atoms moved by up to 0.01 Å, which gained 0.02 eV, and the defect's structures were given the same moves beforehand. The valence-band top and the gap of 4.14 eV are DD-RSH-CAM's by our DFT code for the crystal's own cell, whose atoms were relaxed likewise, but on a k-mesh and with its symmetry kept. That widened the gap by 0.02 eV. DD-RSH-CAM's share of exact exchange falls from 100% at short range to 24% at long range, which is the inverse of the crystal's electronic permittivity, and is half way between at 0.3 Å.", "At each structure's end our DFT code searched for a lower electronic state, with the net spin free. The atoms were held in that search, so it can miss a state that is lower only once they have moved. For the states that count it found none more than 0.03 eV lower.", "With r²SCAN, VASP also relaxed the states that are stable or nearly so in a larger supercell, of 144 atoms whose images lie 13.5 Å apart, and corrected them likewise. That changed their energies by −0.05 eV at +1. DD-RSH-CAM wasn't run in that cell, and its energies at those charges are given the same changes. Any other charge takes the change of the nearest one that was repeated.", "As the Fermi level rises through the gap, the defect's charge goes from +1 to 0. (+1/0) is shallow: no deeper state of its electron was found, and a hydrogen-like model with a calculated band mass of 0.22 free-electron masses binds it by roughly 0.025 eV. No negative state was found to be stable in the gap.", "Counting from the valence-band top, the study from r²SCAN's energies, in HSE06's gap of 2.9 eV, has (+1/0) shallow, about 0.025 eV from the conduction-band bottom by a hydrogen-like model.", "At a charge of +1, it has 6 O at 1.76 to 1.81 Å, where Sn had 6 O at 2.06 Å.", "In DD-RSH-CAM some of the charge is in a band at a charge of 0, so that state is left out.", "The defect's own relaxation in DD-RSH-CAM gained 0.03 eV at +1.", "These further numbers aren't settled. A state at a charge of 0 isn't counted, since some of the charge is in a band. If it is counted, then by DD-RSH-CAM's own states, at +1 and 0, (+1/0) lies 0.28 eV inside the conduction band. The energy of so spread an electron depends on the cell. At its one k-point, the perfect crystal's lowest empty level lies 1.07 eV above the conduction-band bottom, and the electron gains up to 0.45 eV by exchange with itself.", "A shallow level's depth isn't the hybrid's own, since the model takes the mass and permittivity that the study in r²SCAN used. In our tests on oxides of Zn, Cd or main-group metals, DD-RSH-CAM's gap was usually wider than the measured one, in nine of them by 0.7 eV on average. So this gap may be too wide, and levels may lie nearer one edge or both than is given."]}, "run_times": ["HSE06 single point, with a search for lower states, in our DFT code (72 atoms): 282 s on 8 vCPUs (AMD EPYC).", "HSE06 relaxation, with a search for lower states, in our DFT code (72 atoms): 135 s on 8 vCPUs (AMD EPYC).", "HSE06 band edges of the host in our DFT code (6 atoms): 7 s on 16 vCPUs (AMD EPYC).", "HSE06 relaxation of the host's own cell in our DFT code (6 atoms): 16 s on 8 vCPUs (AMD EPYC).", "HSE06 band edges of the host in our DFT code (6 atoms): 15 s on 8 vCPUs (AMD EPYC).", "HSE06 relaxation, with a search for lower states, in our DFT code, 2 runs (72 atoms): 19 to 28 s each on one H200.", "DD-RSH-CAM single point, with a search for lower states, in our DFT code (72 atoms): 334 s on 8 vCPUs (AMD EPYC).", "DD-RSH-CAM relaxation, with a search for lower states, in our DFT code (72 atoms): 217 s on 8 vCPUs (AMD EPYC).", "DD-RSH-CAM band edges of the host in our DFT code (6 atoms): 11 s on 16 vCPUs (AMD EPYC).", "DD-RSH-CAM relaxation of the host's own cell in our DFT code (6 atoms): 16 s on 8 vCPUs (AMD EPYC).", "DD-RSH-CAM band edges of the host in our DFT code (6 atoms): 15 s on 8 vCPUs (AMD EPYC).", "DD-RSH-CAM relaxation, with a search for lower states, in our DFT code, 2 runs (72 atoms): 21 to 30 s each on one H200.", "HSE06 single point of a reference in our DFT code, 2 runs (2 to 4 atoms): 20 to 22 s each on 8 vCPUs (AMD EPYC).", "r²SCAN single point, with a search for lower states, in our DFT code, 2 runs (72 atoms): 32 to 52 s each on 8 vCPUs (AMD EPYC).", "r²SCAN single point of a reference in our DFT code, 2 runs (2 to 4 atoms): 3 s each on 8 vCPUs (AMD EPYC)."]}